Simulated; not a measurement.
{"film": "Mo", "face": "Mo(110)", "precursor": "MoOCl3", "co_reactants": ["(CH3)3CNH2"], "about": "A calculated cycle of thermal atomic layer deposition (ALD), in growth on one face of the film itself, so it says nothing of nucleation on another material. Its values are calculated, and use a measurement only where they say so. The precursor and the process may never have been tried, and volatility wasn't calculated. * marks an adsorbed species, (g) a gas and (s) a solid. Formulas show which atoms are joined, and no multiple bonds.", "caveat": "In rev-vdW-DF2's tests of this slab with Cl, CO and an adatom, a finer k-mesh than the energies' moved an energy of adsorption by up to 0.03 eV (1.5%), a wider cell (where the site was the same) by 0.02 eV (0.8%), and more held layers by 0.02 eV (0.9%), where the percentages are of those energies' mean size.", "series": ["Thermal ALD on Mo(110) with (CH3)3CNH2, in which the metal's precursor changes", "Thermal ALD on Mo(110) from MoOCl3, in which the co-reactant changes", "Thermal ALD from MoOCl3 and (CH3)3CNH2, in which the film or its face changes"], "conditions": "MoOCl3 at 10 Pa for 2 s, then (CH3)3CNH2 at 100 Pa for 10 s, each followed by 5 s in vacuum. Single MoOCl3 units are in equilibrium with larger molecules, which are taken to land as such units with no barrier.", "method": {"slab": "The slab was cut from the crystal at rev-vdW-DF2's lattice (a = 3.149 Å), and is 6.7 Å thick, with its lowest 50% of atoms held.", "dft": "Plane-wave PAW DFT in our DFT code. Each adsorbed fragment and each step was calculated alone on a slab about 11 to 14 Å wide. Learned potentials proposed poses and paths, and rev-vdW-DF2 gave the structures and the adsorbates' harmonic vibrations. r²SCAN+rVV10, optB88-vdW and RPBE are single points on those. optB88-vdW is close kin to rev-vdW-DF2, so their agreement shows little. RPBE has no dispersion, and can leave a molecule unbound on those structures, which acts as a false barrier to its landing, so its kinetics means little for bulky precursors.", "network": "The steps were listed by rule: the loss of each ligand, the scissions of small fragments, chosen transfers of H and of ligands, and the ways to volatile products. A step outside that list may be faster. A metal complex or silane that any of our cycles doses is taken only in the pose in which it lands, even where a step makes it on the face. Some have a form that is lower by 0.2 to about 2 eV, so such a step can be far too slow. A larger ligand breaks down only by the one or two routes that a rough search with the learned potential PET-MAD found easiest, and takes H in one order. That choice matters: for one Ru precursor, adding other cycles' carbon fragments cut the growth 7 to 600 times, and the precursor's own deposition thousands of times.", "rates": "Harmonic transition-state theory, on the adsorbates' own modes less a saddle's lowest, with those under 50 cm⁻¹ raised to that, and ideal gases with their full entropy. There's no tunnelling, and equivalent paths count once. Diffusion and a molecule's landing in its adsorbed state are assumed to have no barrier. An atom joins or leaves a solid, with no barrier, as a bare adatom. On a flat face a lone one usually lies well above the solid, so the last ligand may leave more easily at a real step or island. A metal atom can also do so with one of the face's O, as at a kink, and in a further run with one halogen. Either can give etching, which may or may not be real. Where DFT's layers of a compound film's own elements, or of Al or Zn, gather into islands, atoms also pass straight between those and the solids, which can speed etching as well as growth, though a step's values are a lone adatom's. Other atoms first have to leave theirs.", "simulation": "Our own mean-field rate equations, with 15 sites a nm² and nothing fitted to measurements, ran from the clean face for up to 100 cycles. Residues can go on building up for thousands, so even a growth that isn't marked as still changing may later fall, or stop. By-products never return, one with a metal, Si or B but no C or H leaves no faster than its vapour pressure in that functional allows (where it isn't also a reactant, and the calculated solids and 100 Pa of O2 can make it up; RPBE's is often many powers of ten above the others', and can give false etching), and the face keeps its structure. In a cycle, residues stay on top and block the face, and a solid that their chemical potentials favour is only noted. The precursor was also run by itself, on the steps that all its cycles on this face share, and once more with its metal's carbides, nitrides, oxides and phosphides free to grow and one atomic layer of the film within reach. Any carbon of its own can also become graphite, with no barrier, in a third such run, and in no other. In those three its own O, and its N except on a nitride, are crowded as its other fragments are. No other solid has a surface of its own, so the model can miss the growth of an oxide that ends a real window. The cycles ended sooner only where they repeated exactly, or were very slow to integrate. Any others are marked as still changing if their deposit varied by over 5% plus 0.005 atoms a nm² in the last 30, unless they swing. A swing's mean can depend on the time steps. Bare foreign adatoms that are under 1e-20 a site name no solid, unless the face also holds islands of them, or bare carbon chains.", "crowding": "A fragment's binding weakens as in DFT's layers of it, or of one with the same two or more atoms other than H, and steeply beyond the densest, which a small cell can make too sharp for a large ligand. Any other, and NH3, is raised by the layer's spreading pressure times its van der Waals footprint, and if it's volatile by at most its binding. Any attraction in DFT's layers is left out, unless single atoms gather into islands. A gas with a calculated vapour pressure counts as volatile above 1e-4 Pa, a sharp switch that can itself start or stop the growth. Only this cycle's own layers lend their curves, so another cycle on this face may crowd the same fragment differently. A molecule that may lie on top of the layer takes almost no room, so one that evaporates slowly can pile up past a layer. A metal complex's saddle is raised as its reactants are, and any other by the mean of its two sides. There are no hydrogen bonds between unlike species, so NH3 and H2O are hindered too much. In 5678 of our rev-vdW-DF2 calculations of a fragment or a saddle in a layer of another, made after this rule was chosen, the mean rise was 0.52 eV, and 0.80 eV by this rule, whose mean error was 0.50 eV (77% of the rises' mean size). 40% of those layers were of O, CO, Cl or F, and 75% on pure metals. A full layer can jam, since a step's products need their whole size in it, which can give a false lack of growth. Growth can be very sensitive to those sizes: making one residue 7% smaller cut one cycle's a hundredfold, and giving fragments that differ only in H their own sizes, in place of one, moved some onsets by over 200 K, in several functionals alike. The model also assumes that H crowds only H, that bare metal atoms crowd only each other, that a co-reactant's own O, N, halogen, Si, B, Al or Zn species crowd only each other (but for O beside a halide or oxide precursor), and that all the rest crowd each other. In DFT's layers those groups do crowd each other. The assumption stands in for a real layer's defects and for reactions on top of it, so the groups' amounts can add up to more than a real face holds. One further run has a single group. Where a layer was calculated in two cells, and its lone fragment binds more strongly in the wider one than in the narrower, that gain is left out, as is any smaller repulsion."}, "checks_against_measurements": ["This model missed our pass mark against published processes (70% of each outcome right, and temperatures within 50 K, better than guessing their median and 75% in order). So did an earlier version, whose cases guided its changes. It ran at its own doses, on flat faces, and is fitted to no case, but wasn't built blind to any. Growth counted, self-limited or not, at any temperature that the paper tried, unless one foreign solid stayed favoured. The figures are rev-vdW-DF2's. Its new cases are too few for a pass. Of 6 processes that grew the metal, it grew it in 3, but all of those are just old cases with one more dose. In 6 that grew an oxide or a nitride, it grew no metal, but nothing else either. For 7 precursors, its temperatures of decomposition were a mean 219 K from the published ones (42% of the absolute temperature; +162 K with its sign), or 120 K (23%; +40 K) if their carbon can become graphite, against 85 K for guessing their median. Many of the published ones are only upper bounds, and one is disputed. On the old cases, which are no test of the changes, it grew the metal in 19 of the 24 that did (RPBE in 4, and rev-vdW-DF2 in 2 if every adsorbate crowds every other), and wrongly in 3 of the 11 that didn't. It was off by 78 K (16%; +58 K) in 18 lowest reported temperatures of growth, against 47 K for guessing, and by 267 K (50%; +255 K) in 8 of decomposition, or 126 K (24%; +37 K) with graphite, against 86 K. Temperatures outside 50 to 650 °C count as those ends, and without graphite 9 of the 15 precursors didn't decompose below 650 °C. Most of the processes that grew the metal burn the ligands of Ru, Rh or Ir, and none confirms the model's growth from a chloride, or of a silicide or an aluminide.", "Against the tabulated enthalpies of 26 whole reactions of 12 precursors (halides, carbonyls and RuO₄), for each molecule of precursor, the mean absolute error was 1.57 eV (47% of the mean size) in rev-vdW-DF2, 1.59 (47%) in r²SCAN+rVV10, 1.94 (57%) in optB88-vdW and 1.76 (52%) in RPBE. Every one was too far uphill in every method, so the methods' spread doesn't show this error. VASP repeated three of them in all but RPBE, and was a further 0.05 to 0.36 eV uphill (2% to 13% of the error). In rev-vdW-DF2, 93 differences between them of over 0.3 eV (5.1 on average) were 15% off, and 95% had the right sign. So rev-vdW-DF2 missed our pass mark (0.5 eV and 15%). For 3 that burn two precursors' ligands, the mean absolute error was 5.53 eV (8.9% of the mean size) in rev-vdW-DF2, 4.46 (7.1%) in r²SCAN+rVV10, 5.67 (9.1%) in optB88-vdW and 4.88 (7.8%) in RPBE. So rev-vdW-DF2 missed our pass mark (the same).", "Against 15 barriers of small molecules on Ru, Rh, Ir and NiAl, derived from measurements (three are those of functionals that match molecular beams, one of them RPBE), the mean absolute error was 0.41 eV (46% of the mean size) in rev-vdW-DF2, 0.50 (55%) in r²SCAN+rVV10, 0.35 (39%) in optB88-vdW and 0.16 (18%) in RPBE. On average rev-vdW-DF2 put the 7 from the gas 0.56 eV (77%) too low, the 5 splittings on the surface 0.29 eV (31%) too low and the 3 recombinations 0.28 eV (22%) too high. In rev-vdW-DF2, 29 differences between them of over 0.2 eV (0.87 on average) were 58% off, and 86% had the right sign. So rev-vdW-DF2 missed our pass mark (0.2 eV and 25%, with differences under 50% off and 85% right in sign). RPBE met it. Trends between faces are barely tested. No measured case had a halogen, a precursor or a large ligand, or was on Mo or a silicide.", "Against 9 binding energies of H, O and small molecules on Ru, Rh and Ir, derived from measurements, the mean absolute error was 0.33 eV (29% of the mean size) in rev-vdW-DF2, 0.49 (43%) in r²SCAN+rVV10, 0.33 (29%) in optB88-vdW and 0.29 (25%) in RPBE. In rev-vdW-DF2, all of them were too strong. RPBE's error is mostly that of NH₃ and two alkanes, which it binds too weakly or not at all. In rev-vdW-DF2, 7 differences between them of over 0.2 eV (0.61 on average) were 25% off, and 100% had the right sign. So rev-vdW-DF2 missed our pass mark (0.2 eV and 25%, with differences under 50% off and 85% right in sign). Trends between faces are barely tested. No measured case had a halogen, a precursor or a large ligand, or was on Mo or a compound."], "this_network": {"fragments": 111, "steps": {"with a saddle": 200, "with no saddle on their lowest proposed path": 5, "with an estimated top": 8, "dropped, since a fragment of theirs falls apart by itself": 2, "left out for want of a value": 1}, "layers": 17, "left_out": ["MoCl* + H* → Mo* + HCl*"]}, "how_steps_are_given": "Each functional's list is the reaction energy and the barrier (electronic, in eV), and log10 of the rate constant per second at 200, 300 and 400 °C. All are for the bare face, and count from reactants that lie apart, so crowding changes them. A rate is the constant times each reactant's coverage, and a landing's is for one site at its dose's pressure. The bonds and the prefactor are rev-vdW-DF2's, and the prefactor goes with the electronic barrier at 300 °C. The lists of fastest steps rank only scissions, chosen transfers and desorption, and not additions or most other reverse steps, which may be faster.", "cycle": {"simulation": "rev-vdW-DF2's at 375 °C", "outcome": "unlimited growth", "its last cycle's balance for each Mo atom, to two figures, without traces but with side reactions, which an endless supply of gas can make huge": "280000 MoOCl3(g) → Mo(s) + 5.4 MoOCl4(g) + 140000 MoCl4(g) + 140000 MoO2Cl2(g) + 0.31 MoCl3(g) + 1.1 MoOCl2(g)", "doubt": "For its gases to leave at 375 °C, the model's crowding has to weaken their binding: MoO2Cl2's by at least 2.5 eV, MoCl4's by at least 3.2 eV, MoOCl4's by at least 3.7 eV, MoOCl2's by at least 2.5 eV and MoCl3's by at least 2.4 eV. On a real face they may stay, or react in another way.", "route": "One closed route along that cycle's net flows, for one unit of Mo. Others run beside it, so its net reaction needn't be the balance. By rev-vdW-DF2's free energies, about 1e-2 Pa of each by-product would stop it, and the model lets none build up. On balance this route takes up no (CH3)3CNH2.", "net": {"reaction": "6 MoOCl3(g) → Mo(s) + 4 MoOCl4(g) + MoO2Cl2(g)", "electronic energy, and free energy at 200, 300 and 400 °C with each gas at 1 bar, in eV": {"rev-vdW-DF2": [-1.16, 0.78, 1.17, 1.56], "r²SCAN+rVV10": [-0.24, 1.7, 2.09, 2.48], "optB88-vdW": [-0.93, 1.02, 1.4, 1.79], "RPBE": [0.4, 2.34, 2.73, 3.12]}, "agreement": "The functionals agree on the sign at 300 °C, where they differ by up to 1.56 eV, or 84% of its mean size.", "by_other_methods": {"about": "Enthalpy at 298 K, partly from measurement. The gases and the solid's free atoms are in each method, in Gaussians, with rev-vdW-DF2's vibrations. The atoms condense by their elements' measured enthalpies of sublimation (CRC Handbook, 2000), and a compound forms from its elements in rev-vdW-DF2. It has no spin–orbit coupling, whose lowering of a heavy atom would put deposition further downhill. No rate or simulation uses it. Against the tabulated enthalpies of 12 reductions of gaseous halides and oxides by H₂, the mean absolute error was 0.46 eV (20% of the mean size) in ωB97M-V, 0.55 (23%) in ωB97M(2) and 0.35 (15%) in CCSD(T). So ωB97M-V missed our pass mark (0.5 eV and 15%). On the 26 reactions by which the slabs' methods were checked, the mean absolute error was 0.72 eV (21% of the mean size) in ωB97M-V, 0.85 (25%) in ωB97M(2) and 0.32 (9.4%) in CCSD(T). On the 3 that burn ligands, the mean absolute error was 1.68 eV (2.7% of the mean size) in ωB97M-V, 1.68 (2.7%) in ωB97M(2) and 0.32 (2.1%) in CCSD(T) (on the 1 that gave a value). No scored case had Rh or Ir.", "enthalpy_at_25_°C_eV": {"CCSD(T)": -0.01, "ωB97M-V": 0.81, "ωB97M(2)": 0.04}}}, "doses": [{"dose": "MoOCl3", "sum": "6 MoOCl3(g) → Mo(s) + 4 MoOCl4(g) + MoO2Cl2(g)", "steps": [{"step": "MoOCl3(g) → MoOCl3*", "times": "6", "rev-vdW-DF2": [-5.36, 0.0, 3.7, 3.7, 3.7], "r²SCAN+rVV10": [-5.81, 0.0, 3.7, 3.7, 3.7], "optB88-vdW": [-5.28, 0.0, 3.7, 3.7, 3.7], "RPBE": [-3.18, 0.0, 3.7, 3.7, 3.7]}, {"step": "MoOCl3* → MoOCl2* + Cl*, with no saddle by assumption", "note": "Many starts of MoOCl3* fell apart as they relaxed on the learned potential PET-MAD, so the simulation lets it split and rejoin with no saddle, beside any path that has one. DFT didn't test that.", "reaction_energy_eV": {"rev-vdW-DF2": -0.36, "r²SCAN+rVV10": -0.29, "optB88-vdW": -0.4, "RPBE": -0.56}}, {"step": "MoOCl3* + Cl* → MoOCl4*", "times": "5", "rev-vdW-DF2": [1.06, 1.06, 1.4, 3.3, 4.7], "r²SCAN+rVV10": [1.11, 1.11, 0.9, 3.0, 4.4], "optB88-vdW": [1.06, 1.06, 1.3, 3.3, 4.7], "RPBE": [0.89, 0.89, 3.2, 4.9, 6.0], "bonds_at_the_saddle": "Mo–Cl 2.58 Å", "log10_prefactor": 12.7}, {"step": "MoOCl4* → MoCl4* + O*", "note": "In DFT further bonds parted beyond its top.", "rev-vdW-DF2": [-1.16, 0.16, 10.8, 11.0, 11.2], "r²SCAN+rVV10": [-1.18, 0.18, 10.5, 10.8, 11.0], "optB88-vdW": [-1.22, 0.12, 11.1, 11.4, 11.5], "RPBE": [-1.12, 0.12, 11.1, 11.3, 11.5], "bonds_at_the_saddle": "Mo–O 2.56 Å", "log10_prefactor": 12.4}, {"step": "MoOCl4* → MoOCl4(g)", "times": "4", "rev-vdW-DF2": [6.07, 6.07, -46.6, -35.5, -27.7], "r²SCAN+rVV10": [6.79, 6.79, -54.3, -41.8, -33.1], "optB88-vdW": [5.98, 5.98, -45.6, -34.7, -27.0], "RPBE": [3.88, 3.88, -23.3, -16.2, -11.3], "log10_prefactor": 17.9}, {"step": "MoCl4* → MoCl2* + 2 Cl*, with no saddle by assumption", "note": "Many starts of MoCl4* fell apart as they relaxed on the learned potential PET-MAD, so the simulation lets it split and rejoin with no saddle, beside any path that has one. DFT didn't test that.", "reaction_energy_eV": {"rev-vdW-DF2": -0.99, "r²SCAN+rVV10": -0.95, "optB88-vdW": -0.99, "RPBE": -1.17}}, {"step": "MoOCl2* + O* → MoO2Cl2*", "note": "In DFT further bonds parted beyond its top.", "rev-vdW-DF2": [0.33, 0.62, 5.9, 7.1, 7.9], "r²SCAN+rVV10": [0.31, 0.66, 5.4, 6.7, 7.5], "optB88-vdW": [0.39, 0.61, 6.0, 7.1, 7.9], "RPBE": [0.53, 0.61, 6.0, 7.1, 7.9], "bonds_at_the_saddle": "Mo–O 2.79 Å", "log10_prefactor": 12.5}, {"step": "MoO2Cl2* → MoO2Cl2(g)", "rev-vdW-DF2": [4.99, 4.99, -34.5, -25.3, -18.9], "r²SCAN+rVV10": [5.57, 5.57, -40.6, -30.4, -23.3], "optB88-vdW": [4.94, 4.94, -33.9, -24.9, -18.6], "RPBE": [2.88, 2.88, -12.0, -6.7, -3.1], "log10_prefactor": 18.6}, {"step": "MoCl2* → MoCl* + Cl*", "rev-vdW-DF2": [0.04, 0.38, 8.8, 9.5, 10.0], "r²SCAN+rVV10": [-0.01, 0.35, 9.1, 9.8, 10.2], "optB88-vdW": [0.06, 0.4, 8.6, 9.3, 9.9], "RPBE": [0.11, 0.49, 7.7, 8.6, 9.2], "bonds_at_the_saddle": "Mo–Cl 2.88 Å", "log10_prefactor": 12.8}, {"step": "MoCl* → Mo* + Cl*", "rev-vdW-DF2": [-0.3, 0.09, 11.7, 11.9, 12.0], "r²SCAN+rVV10": [-0.32, 0.08, 11.8, 12.0, 12.1], "optB88-vdW": [-0.28, 0.09, 11.7, 11.9, 12.0], "RPBE": [-0.19, 0.14, 11.2, 11.5, 11.6], "bonds_at_the_saddle": "Mo–Cl 2.72 Å", "log10_prefactor": 12.7}, {"step": "Mo* → Mo(s)", "reaction_energy_eV": {"rev-vdW-DF2": -1.12, "r²SCAN+rVV10": -1.18, "optB88-vdW": -1.03, "RPBE": -0.99}}]}]}, "competing_reactions": {"fastest_steps_of_each_reactant_and_ligand": {"MoOCl3*": [{"step": "MoOCl3* → MoOCl2* + Cl*, with no saddle by assumption", "values": "as above"}, {"step": "MoOCl3* → MoOCl2* + Cl*", "rev-vdW-DF2": [-0.36, 0.2, 10.3, 10.6, 10.9], "r²SCAN+rVV10": [-0.29, 0.24, 9.9, 10.3, 10.6], "optB88-vdW": [-0.4, 0.18, 10.5, 10.9, 11.1], "RPBE": [-0.56, 0.17, 10.6, 10.9, 11.1], "bonds_at_the_saddle": "Mo–Cl 3.12 Å", "log10_prefactor": 12.4}, {"step": "MoOCl3* → MoCl3* + O*", "note": "In DFT further bonds parted beyond its top.", "rev-vdW-DF2": [0.12, 0.57, 6.6, 7.6, 8.4], "r²SCAN+rVV10": [0.18, 0.62, 6.0, 7.2, 8.0], "optB88-vdW": [0.08, 0.53, 7.0, 8.0, 8.7], "RPBE": [-0.21, 0.46, 7.8, 8.6, 9.2], "bonds_at_the_saddle": "Mo–O 2.72 Å", "log10_prefactor": 12.6}, {"step": "MoOCl3* → MoOCl3(g)", "rev-vdW-DF2": [5.36, 5.36, -37.1, -27.3, -20.4], "r²SCAN+rVV10": [5.81, 5.81, -41.9, -31.3, -23.8], "optB88-vdW": [5.28, 5.28, -36.2, -26.6, -19.8], "RPBE": [3.18, 3.18, -13.8, -8.1, -4.1], "log10_prefactor": 19.8}], "(CH3)3CNH2*": [{"step": "(CH3)3CNH2* → (CH3)3CNH* + H*", "rev-vdW-DF2": [-0.88, 0.67, 7.3, 8.3, 8.9], "r²SCAN+rVV10": [-0.97, 0.68, 7.2, 8.2, 8.9], "optB88-vdW": [-0.83, 0.75, 6.5, 7.6, 8.4], "RPBE": [-0.57, 0.92, 4.7, 6.1, 7.1], "bonds_at_the_saddle": "N–H 1.34 Å", "log10_prefactor": 14.2}, {"step": "(CH3)3CNH2* → CH3C(CH2)(CH3)NH2* + H*", "rev-vdW-DF2": [-0.56, 0.64, 6.9, 7.8, 8.5], "r²SCAN+rVV10": [-0.65, 0.66, 6.7, 7.7, 8.3], "optB88-vdW": [-0.47, 0.72, 6.0, 7.1, 7.9], "RPBE": [-0.25, 0.87, 4.5, 5.8, 6.8], "bonds_at_the_saddle": "C–H 1.54 Å", "log10_prefactor": 13.4}, {"step": "(CH3)3CNH2* → (CH3)3CNH2(g)", "rev-vdW-DF2": [1.34, 1.34, 3.3, 5.6, 7.2], "r²SCAN+rVV10": [1.49, 1.49, 1.7, 4.3, 6.1], "optB88-vdW": [1.4, 1.4, 2.7, 5.1, 6.8], "RPBE": [0.36, 0.36, 13.0, 13.1, 13.1], "log10_prefactor": 17.4}]}, "the_precursor_alone": {"about": "One dose and purge of the precursor on the clean face at 400 °C, in rev-vdW-DF2's simulation.", "gases_given_off_less_taken_up_per_nm2": {"MoOCl3(g)": -42000, "MoCl4(g)": 21000, "MoO2Cl2(g)": 21000, "MoOCl4(g)": 1.0, "MoOCl2(g)": 0.3, "MoCl3(g)": 0.089}, "left_on_each_nm2": {"O*": 8.6, "Cl*": 4.0}, "doubt": "For its gases to leave at 400 °C, the model's crowding has to weaken their binding: MoCl4's by at least 3.1 eV, MoO2Cl2's by at least 2.4 eV, MoOCl4's by at least 3.6 eV and MoOCl2's by at least 2.4 eV. On a real face they may stay, or react in another way.", "one_of_its_routes": "MoOCl3(g) → 1/2 MoCl4(g) + 1/2 MoO2Cl2(g)", "steps": [{"step": "MoOCl3(g) → MoOCl3*", "values": "as above"}, {"step": "MoOCl3* → MoOCl2* + Cl*, with no saddle by assumption", "times": "1/2", "values": "as above"}, {"step": "MoOCl3* + Cl* → MoOCl4*", "times": "1/2", "values": "as above"}, {"step": "MoOCl4* → MoCl4* + O*", "times": "1/2", "values": "as above"}, {"step": "MoCl4* → MoCl4(g)", "times": "1/2", "rev-vdW-DF2": [5.74, 5.74, -42.1, -31.6, -24.3], "r²SCAN+rVV10": [5.91, 5.91, -43.9, -33.1, -25.5], "optB88-vdW": [5.64, 5.64, -41.0, -30.7, -23.5], "RPBE": [3.59, 3.59, -19.2, -12.7, -8.2], "log10_prefactor": 18.9}, {"step": "MoOCl2* + O* → MoO2Cl2*", "times": "1/2", "values": "as above"}, {"step": "MoO2Cl2* → MoO2Cl2(g)", "times": "1/2", "values": "as above"}]}, "by_thermodynamics": {"about": "Each reactant's most favourable overall reaction by itself or with the film, whatever its rate, among the calculated solids and this network's gases, by rev-vdW-DF2's free energy at 300 °C.", "MoOCl3": {"reaction": "Mo(s) + MoOCl3(g) → 3/2 MoCl2(s) + 1/2 MoO2(s)", "electronic energy, and free energy at 200, 300 and 400 °C with each gas at 1 bar, in eV": {"rev-vdW-DF2": [-2.56, -1.25, -0.99, -0.74], "r²SCAN+rVV10": [-2.8, -1.49, -1.23, -0.97], "optB88-vdW": [-2.76, -1.45, -1.2, -0.94], "RPBE": [-0.93, 0.38, 0.64, 0.9]}, "agreement": "The functionals disagree on the sign at 300 °C, where they differ by up to 1.87 eV, or 184% of its mean size."}, "(CH3)3CNH2": {"reaction": "10 Mo(s) + (CH3)3CNH2(g) → 4 Mo2C(s) + Mo2N(s) + 11/2 H2(g)", "electronic energy, and free energy at 200, 300 and 400 °C with each gas at 1 bar, in eV": {"rev-vdW-DF2": [-1.01, -4.74, -5.25, -5.78], "r²SCAN+rVV10": [-0.18, -3.91, -4.42, -4.95], "optB88-vdW": [-0.9, -4.63, -5.13, -5.66], "RPBE": [0.59, -3.14, -3.65, -4.18]}, "agreement": "The functionals agree on the sign at 300 °C, where they differ by up to 1.60 eV, or 35% of its mean size."}}, "decomposition_in_the_gas": {"method": "Single points in Gaussian bases in our DFT code, on PBE0-D3(BJ) structures, for the single steps that a search with the learned potential OrbMol-v2 found likeliest. Saddles have transition-state theory's rates, and bonds that break without one a ceiling, from rejoining at every collision. The rates are for 10 Pa of the vapour in 100 Pa of N2, and are forward ones alone, so less is lost where the products rejoin. Surfaces, chains and routes of several steps aren't counted, and can be far faster. Against 5 measured rates of silanes' and aluminium alkyls' eliminations at high pressure, the rates were off by a mean factor of 18.1 in ωB97M-V, 19.8 in PBE0-D3(BJ) and 86.0 in r²SCAN-D4. As free-energy barriers, in ωB97M-V, 8 differences between them of over 0.2 eV (0.68 on average) were 29% off, and 100% had the right sign. So ωB97M-V missed our pass mark (tenfold, with differences under 50% off and 85% right in sign). No transition metal's rate was checked, nor the slowing at low pressure. These rates aren't in the simulation.", "MoOCl3": {"fastest_at_400_°C": "MoOCl3 → MoOCl2 + Cl", "doubts": ["Some of these results are doubtful; see the notes after them."], "log10 of a ceiling on the calculated channels' forward rate per second at 200, 300 and 400 °C": {"ωB97M-V": [-18.6, -13.0, -9.1], "PBE0-D3(BJ)": [-19.8, -13.9, -9.9], "r²SCAN-D4": [-22.2, -15.8, -11.4], "ωB97M(2)": [-19.8, -13.9, -9.8], "CCSD(T)": [-18.5, -12.8, -9.0]}, "notes_on_the_results": {"doubts": ["The splitting of Mo2O2Cl6 isn't counted as decomposition. In ωB97M-V, 31.3% of the formula units in 10 Pa are single MoOCl3 at 100 °C, and 100% at 400 °C. The total lacks their reactions with each other, and the oligomers' own channels."]}}, "(CH3)3CNH2": {"fastest_at_400_°C": "(CH3)3CNH2 → CH3C(CH3)NH2 + CH3", "log10 of a ceiling on the calculated channels' forward rate per second at 200, 300 and 400 °C": {"ωB97M-V": [-17.9, -11.6, -7.0], "PBE0-D3(BJ)": [-16.1, -9.9, -5.6], "r²SCAN-D4": [-13.8, -7.9, -3.9], "ωB97M(2)": [-18.6, -12.3, -7.6], "CCSD(T)": [-18.3, -11.8, -7.1]}}}}, "simulated_growth": {"about": "Simulated every 25 °C. Growth is the metal's atoms a nm² in the last cycle, and counts from 0.15. It's unlimited, as in chemical vapour deposition, if it's over 30 or if a dose of the precursor by itself still deposits over a quarter as much after 200 to 1,900 s of it, on the shared steps, which lack any traps or routes that this cycle's add. That deposit may then still be changing, by tenfold or more. What one reactant deposits otherwise is named at about that share, and etching is a net loss of the metal. Such rates assume an endless supply of gas. Self-limited growth needn't be saturated, since the cycle may clear the residues that stop a reactant by itself. A window is where growth is self-limited, the metal's share of the deposit is within 9 at.% of the film's, the precursor doesn't go on depositing with its residues, and no foreign solid is named. One is named only if it's favoured at the end of every dose (in unlimited growth, of the precursor's), among the elements and the incomplete set of compounds, nearly all binary, that were calculated. The face also has to hold over one atom a nm² of each of its foreign elements, even if only in whole ligands, so a solid may be favoured within a window too. Of several, the one that gains most for each of its atoms is named, though another may be more stable. All four functionals put every checked deposition from a halide, a carbonyl or RuO4 too far uphill, by about half of its enthalpy's mean size, so a lack of growth, or etching, may be false even where they agree.", "doubt": "MoCl3 or MoCl4 or MoOCl2 leaves as fast as its vapour pressure in the model allows at 50 to 150 and 350 to 375 °C in optB88-vdW. That rate is an upper bound, and the pressure can be several powers of ten off, so any etching, onset or end of growth there is unsure. Up to 400 °C the film is etched as MoO2Cl2 in only some functionals (325 °C in RPBE), so that may be their error. Up to 400 °C the film is etched as MoCl4 in only some functionals (350 to 400 °C in RPBE), so that may be their error. Near or below the simulated amounts of O*, DFT's layers rebuild the face or react, so their saturation is unsure, and a real face may go on reacting.", "rev-vdW-DF2": {"outcomes": {"50 to 350 °C": "no growth of Mo", "375 to 500 °C": "unlimited growth", "525 to 600 °C": "no growth of Mo", "625 to 650 °C": "etching"}, "°C": [100, 150, 200, 250, 300, 350, 400], "Mo in a cycle": [0, 0, 0.0059, 0.13, 0.14, 0.14, 0.18], "Mo from the precursor alone": [0, 0, 0.0059, 0.13, 0.14, 0.14, 0.18], "at_350_°C_where_the_cycles_give_no_growth": {"left_on_each_nm2": {"O*": 8.3, "Cl*": 4.0}, "most_limiting_step": "MoOCl4* → MoOCl4(g), in the dose and purge of MoOCl3. Its barrier on the bare face is 6.07 eV. Made ten times faster both ways, it raises the growth a few cycles later from 0.14 to 1.1, the most of 10 tried that pile up no residue. Over the last 20 of 200 more cycles the mean growth is 1.1 with that haste, and 0.14 without."}}, "r²SCAN+rVV10": {"outcomes": {"50 to 125 °C": "no growth of Mo", "150 to 650 °C": "no growth of Mo, with solid MoO2 favoured"}, "°C": [100, 150, 200, 250, 300, 350, 400], "Mo in a cycle": [0, 0, 0, 0, 0, 0, 0], "Mo from the precursor alone": [0, 0, 0, 0, 0, 0, 0], "at_400_°C_where_the_cycles_give_no_growth": {"left_on_each_nm2": {"O*": 14}}}, "optB88-vdW": {"outcomes": {"50 to 575 °C": "no growth of Mo", "600 to 625 °C": "no growth of Mo, with solid MoO2 favoured", "650 °C": "etching"}, "°C": [100, 150, 200, 250, 300, 350, 400], "Mo in a cycle": [0, 0, 0.0056, 0.067, 0.069, 0.081, 0.076], "Mo from the precursor alone": [0, 0.0054, 0.0056, 0.067, 0.069, 0.081, 0.076], "at_400_°C_where_the_cycles_give_no_growth": {"left_on_each_nm2": {"O*": 11, "Cl*": 2.5}, "most_limiting_step": "MoOCl4* → MoOCl4(g), in the dose and purge of MoOCl3. Its barrier on the bare face is 5.98 eV. Made ten times faster both ways, it raises the growth a few cycles later from 0.076 to 1, the most of 9 tried that pile up no residue. Over the last 20 of 200 more cycles the mean growth is 1 with that haste, and 0.076 without."}}, "RPBE": {"outcomes": {"50 to 300 °C": "no growth of Mo", "325 to 650 °C": "etching"}, "°C": [100, 150, 200, 250, 300, 350, 400], "Mo in a cycle": [0, 0, 0, 0, 0, -0.56, -2.0], "Mo from the precursor alone": [0, 0, 0, 0, 0, 0, -2.0], "at_300_°C_where_the_cycles_give_no_growth": {"left_on_each_nm2": {"O*": 14}}}, "rev-vdW-DF2, if every adsorbate crowds every other": {"50 to 350 °C": "no growth of Mo", "375 to 500 °C": "unlimited growth", "525 to 600 °C": "no growth of Mo", "625 to 650 °C": "etching"}, "rev-vdW-DF2, if a metal atom can join or leave the film with one halogen, as at a kink": {"50 to 250 °C": "no growth of Mo", "275 °C": "unlimited growth", "300 to 325 °C": "no growth of Mo", "350 to 550 °C": "unlimited growth", "575 to 600 °C": "no growth of Mo", "625 to 650 °C": "etching"}}, "one_simulated_cycle": {"about": "Cycle 21 of rev-vdW-DF2's simulation at 375 °C, on each nm². Only the largest amounts are given.", "doses": [{"dose": "MoOCl3", "gases_given_off_less_taken_up": {"MoOCl3(g)": -44000, "MoO2Cl2(g)": 22000, "MoCl4(g)": 22000, "MoOCl4(g)": 0.86, "MoOCl2(g)": 0.17, "MoCl3(g)": 0.049}, "left_after_its_purge": {"O*": 8.5, "Cl*": 4.0}}, {"dose": "(CH3)3CNH2", "gases_given_off_less_taken_up": {}, "left_after_its_purge": {"O*": 8.5, "Cl*": 4.0}}]}, "simulated_window_up_to_400_°C": {"rev-vdW-DF2": "none", "r²SCAN+rVV10": "none", "optB88-vdW": "none", "RPBE": "none", "agreement": "No functional has one.", "rev-vdW-DF2, if every adsorbate crowds every other": "none", "rev-vdW-DF2, if the steps whose tops weren't found have no barrier": "none", "rev-vdW-DF2, if a metal atom can join or leave the film with one halogen, as at a kink": "none"}}